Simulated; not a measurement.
{"formula": "MgGaAlTe3Se", "space_group": "P1", "property": "orbital make-up of the electronic states", "method": {"name": "r²SCAN+rVV10, with Löwdin's projections of the states", "program": "our DFT code", "known_error": "In our tests on 61 crystals, our DFT code and VASP agreed within 0.05 eV on a centre and 1 point on a share nine times in ten, but another choice of orbitals often changes a share by 10 to 60% of itself, and typically moves a centre by 0.1 eV, or by 0.3 for an early metal's d and 0.7 for a metal's p."}, "notes": ["Our DFT code projects the states on free atoms' orbitals, made orthogonal by Löwdin's method, and our own script averages over energy, so counts and shares are approximate.", "A shell's centre is the mean energy of the middle 80% of its filled states, over all its element's atoms, and its marks are the means around their 10% and 90% points. Its count includes its share of the bonds, so a formally empty shell has one too.", "Energies are from the valence-band top, and states are counted down to −17 eV. A shell may have gaps between its marks, so its centre is a mean and needn't be a level. Weight in a distant band can pull a mark far out, and the centre too.", "The shares of the highest filled and the lowest empty state are means over any states that are degenerate with them. Those within 0.3 eV can differ, since a flatter band nearby can outweigh that state.", "The rest of the states lies in shells that aren't named, such as most elements' outer s, or in no orbital, as between the atoms. Most metals' empty p shells aren't projected on, so their neighbours' counts and shares take in part of that weight.", "These states are calculated without spin–orbit coupling, which would split Se 4p and Te 5p.", "The remaining notes are on the crystal's structure and ground state.", "The gap in r²SCAN+rVV10 is typically 20 to 30% too narrow, by our tests.", "With spin–orbit coupling a gap in r²SCAN+rVV10 is usually too narrow, so it needn't be nearer the real one than the gap without."], "values": {"filled_shells": {"Ga 4s": {"electrons_per_atom": 1.1, "centre_eV": -6.72, "lower_mark_eV": -11.7, "upper_mark_eV": -4.1}, "Ga 4p": {"electrons_per_atom": 1.9, "centre_eV": null, "lower_mark_eV": null, "upper_mark_eV": -1.2}, "Al 3p": {"electrons_per_atom": 1.8, "centre_eV": null, "lower_mark_eV": null, "upper_mark_eV": -1.3}, "Te 5s": {"electrons_per_atom": 1.7, "centre_eV": -10.5, "lower_mark_eV": -11.2, "upper_mark_eV": -6.7}, "Te 5p": {"electrons_per_atom": 4.5, "centre_eV": -1.85, "lower_mark_eV": -4.4, "upper_mark_eV": -0.3}, "Se 4p": {"electrons_per_atom": 4.7, "centre_eV": -2.48, "lower_mark_eV": -5.0, "upper_mark_eV": -0.8}}, "shares_within_0.3_eV_of_the_valence_band_top_percent": {"Te 5p": 82, "Se 4p": 9, "Ga 4p": 3, "Te 5s": 2, "Al 3p": 1, "the rest": 3}, "shares_within_0.3_eV_of_the_conduction_band_bottom_percent": {"Te 5p": 34, "Ga 4s": 33, "Se 4p": 8, "Al 3p": 6, "Ga 4p": 2, "Te 5s": 1, "the rest": 16}, "shares_of_the_highest_filled_state_percent": {"Te 5p": 82, "Se 4p": 10, "Ga 4p": 3, "Te 5s": 2, "the rest": 3}, "shares_of_the_lowest_empty_state_percent": {"Ga 4s": 36, "Te 5p": 36, "Se 4p": 8, "Al 3p": 5, "the rest": 15}}, "structure": {"cell": {"a": 6.045, "b": 6.12, "c": 7.111, "alpha": 115.19, "beta": 113.92, "gamma": 90.94}, "sites": [["Mg", "1a", 0, 0, 0], ["Ga", "1a", 0.4735, 0.4727, 0.9912], ["Al", "1a", 0.2389, 0.712, 0.4775], ["Te", "1a", 0.0914, 0.5681, 0.7147], ["Te", "1a", 0.5966, 0.1132, 0.7126], ["Te", "1a", 0.8517, 0.858, 0.2654], ["Se", "1a", 0.377, 0.3757, 0.2534]], "relaxed_in": "r²SCAN+rVV10", "starting_structure": "a calculated one from the Open Quantum Materials Database"}, "ground_state": {"method": "r²SCAN+rVV10", "program": "our DFT code", "energy_above_hull_meV_per_atom": 27, "magnetic_order": "none"}, "notes_on_the_results": {"notes": ["Part of Ga 4p lies far down, among the s bands, which pull its lower mark down to −11.2 eV, and can pull its centre too, which comes out at −4.52 eV, so neither is given as a value.", "Part of Al 3p lies far down, among the s bands, which pull its lower mark down to −11.4 eV, and can pull its centre too, which comes out at −4.67 eV, so neither is given as a value."]}, "run_times": {"this_property": ["Our DFT code, r²SCAN+rVV10 single point with density of states (7 atoms, 5×5×5 k-mesh, 1,210-point k-mesh for the density of states): 90 s on 16 vCPUs (AMD EPYC)."]}}